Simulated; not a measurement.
{"formula": "BaMgZn2Ga2", "space_group": "P-3m1", "property": "Bader charges", "method": {"name": "r²SCAN, with Bader's analysis of the density", "program": "our DFT code", "known_error": "In our tests on over 100 crystals, our DFT code's and VASP's mean charges of an element differed by 0.01 e in the median, and by about 0.3 e at most, in perchlorates, where our DFT code's match a calculation with all the electrons."}, "notes": ["A Bader charge is not an oxidation state: in a salt it's usually smaller, and in an alloy it also counts how the atoms share the space.", "Our own script averages the atoms' charges, and gives any maximum of the density on a bond between two like atoms of a non-metal or metalloid to those atoms.", "Electrons between the atoms, as in an electride, count as an atom's unless the density has a maximum there."], "structure": {"cell": {"a": 4.404, "c": 7.901}, "sites": [["Ba", "1a", 0, 0, 0], ["Mg", "1b", 0, 0, 0.5], ["Zn", "2d", "1/3", "2/3", 0.3226], ["Ga", "2d", "1/3", "2/3", 0.6979]], "relaxed_in": "r²SCAN", "starting_structure": "a calculated one from the Alexandria database"}, "values": {"mean_charges_e": {"Ba": 1.17, "Mg": 1.57, "Zn": -0.58, "Ga": -0.79}, "mean_basin_volumes_Å3": {"Ba": 29.3, "Mg": 6.6, "Zn": 22.4, "Ga": 26.0}}, "ground_state": {"method": "r²SCAN", "program": "our DFT code", "energy_above_hull_meV_per_atom": 28, "magnetic_order": "none"}, "run_times": {"this_property": ["Our DFT code, r²SCAN single point with Bader charges (6 atoms, 847 k-points): 19 s on 4 vCPUs (AMD EPYC)."]}}